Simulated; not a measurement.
{"material": "amorphous Si₉₃Mg₇ oxynitride with 82% N", "nominal_atomic_percent": {"Mg": 2.96, "N": 47.38, "O": 10.4, "Si": 39.26}, "how_its_cells_were_made": "The learned potential PET-MAD-S 1.6 cooled 6 melts of about 98 atoms (starting temperature 3600 to 4300 K) at 79 to 96 K/ps, with its pressure corrected to DFT's, to 45% of their starting temperature, and then to 300 K in a few ps. VASP, in r²SCAN+rVV10 without spin, then relaxed each glass's atoms and volume at 0 K. Springs kept the hot anions from pairing. So fast a quench leaves more disorder than a real glass has, and the composition may really crystallise or unmix.", "cell": "Number 1 of 6. One cell's values scatter about the glass's.", "atoms_in_the_cell": {"Mg": 3, "N": 46, "O": 10, "Si": 38}, "structure": {"method": "A learned potential's quench, last relaxed in r²SCAN+rVV10 by our DFT code.", "cubic_cell_side_angstrom": 10.221, "positions_angstrom": {"Mg": [[4.15, 9.67, 4.91], [4.06, 4.26, 0.52], [9.19, 6.8, 7.64]], "N": [[6.85, 2.94, 6.22], [1.55, 9.51, 2.86], [5.4, 5.96, 7.1], [4.73, 4.99, 4.16], [4.1, 8.48, 3.23], [4.77, 1.0, 6.04], [3.21, 8.25, 0.72], [1.41, 6.54, 9.31], [3.41, 5.63, 1.79], [4.46, 10.17, 9.02], [7.31, 4.55, 3.8], [5.8, 2.2, 3.68], [5.91, 7.34, 1.57], [3.15, 8.07, 7.93], [7.4, 0.33, 5.42], [0.56, 7.03, 1.65], [9.84, 7.68, 3.76], [5.55, 8.81, 6.7], [3.57, 6.7, 5.78], [1.42, 10.12, 8.07], [3.55, 3.78, 6.33], [5.84, 3.99, 1.57], [8.5, 3.19, 1.55], [2.36, 8.96, 5.46], [9.86, 4.69, 3.01], [0.82, 1.97, 2.18], [9.67, 1.87, 6.9], [0.7, 7.49, 6.43], [10.17, 4.73, 10.17], [3.7, 0.82, 2.25], [10.15, 1.87, 9.71], [1.85, 6.06, 4.03], [8.31, 8.0, 6.29], [7.08, 9.02, 10.09], [2.72, 4.0, 9.28], [2.82, 3.44, 3.47], [2.27, 1.32, 4.58], [6.11, 1.41, 0.8], [4.33, 6.34, 9.68], [6.54, 1.03, 8.26], [10.07, 9.97, 5.1], [7.67, 3.23, 9.4], [9.83, 9.69, 1.02], [8.97, 2.4, 4.35], [5.26, 3.71, 8.59], [8.98, 7.41, 9.74]], "O": [[3.04, 1.82, 8.03], [2.11, 0.64, 0.22], [6.85, 6.05, 9.4], [0.56, 4.41, 7.74], [9.11, 9.93, 8.53], [8.98, 4.51, 6.1], [6.55, 8.04, 4.31], [8.09, 6.12, 1.47], [6.21, 9.93, 2.7], [1.07, 3.5, 5.43]], "Si": [[0.4, 6.21, 3.15], [10.16, 0.9, 8.24], [2.84, 0.51, 8.98], [5.78, 3.93, 3.28], [9.77, 2.94, 2.9], [10.19, 3.5, 6.57], [6.86, 2.94, 0.73], [2.56, 2.95, 5.14], [6.67, 2.73, 8.04], [5.26, 0.18, 7.43], [5.42, 1.09, 2.38], [4.5, 7.48, 6.98], [7.96, 3.69, 5.11], [6.14, 1.59, 5.3], [4.3, 6.9, 1.17], [9.67, 8.26, 5.37], [9.24, 3.31, 10.11], [0.59, 0.94, 0.8], [7.0, 8.82, 5.69], [3.61, 3.34, 8.03], [3.18, 5.13, 3.31], [5.49, 5.49, 8.72], [6.07, 0.21, 9.77], [8.24, 4.84, 2.4], [3.13, 9.29, 2.11], [0.22, 8.58, 2.29], [7.22, 7.16, 0.36], [8.99, 1.02, 5.43], [8.78, 9.12, 9.9], [5.75, 8.37, 2.93], [2.45, 1.87, 2.92], [1.33, 4.82, 9.11], [4.42, 5.21, 5.82], [2.09, 7.19, 5.25], [2.92, 7.36, 9.46], [1.45, 10.07, 4.52], [1.79, 8.75, 7.13], [0.05, 6.46, 0.17]]}}, "density": {"method": "The volume that VASP's r²SCAN+rVV10 gave after the learned potential's quench.", "known_error": "It was 4% from the measured density (root mean square) in 45 oxide glasses and dense films.", "g_per_cm3": 3.02}, "thermal_conductivity": {"method": "Calculated by the harmonic theory of Allen and Feldman, in r²SCAN+rVV10 without spin, by our plane-wave PAW DFT code. That relaxed the cell's atoms again at its volume, to 0.003 eV/Å, and found its force constants by perturbation theory, at 500 eV and Γ. They were interpolated to 4×4×4 wavevectors, with the long-ranged forces of the Born charges. A mode's diffusivity sums its couplings to the others by the heat flux, and we gave that sum's delta function a Gaussian's standard deviation of 1.9 meV, which is four spacings of the lower half of the modes. The modes have Bose–Einstein statistics, and the structure is frozen at every temperature. Anharmonicity, the long free paths of sound waves, any electrons' heat and a film's interfaces are left out.", "known_error": "It usually reads low, and it failed its check on films. For about 55 bulk oxide glasses at room temperature, it gave a median 0.8 of the measured value, and 0.65 to 1.1 for eight in ten. About a quarter of those were measured as diffusivities, which we multiplied by our own heat capacities. For 19 oxide and nitride films the median was 0.8 too, but that range was 0.5 to 1.6, and it predicted the changes between one laboratory's films no better than assuming none. In–Zn and In–Ga–Zn oxides read 0.45 to 0.75, and no oxide of Hf or Zr could be checked. Other temperatures are nearly unchecked, and the cold values can be much lower still, as Si₃N₄'s was at 100 K.", "cautions": ["Some of these results are doubtful; see the notes after them."], "at_300_k_w_per_m_k": 1.35, "along_x_y_and_z_at_300_k_w_per_m_k": [1.33, 1.3, 1.43], "by_temperature_w_per_m_k": {"100 K": 0.475, "150 K": 0.785, "200 K": 1.03, "250 K": 1.21, "300 K": 1.35, "400 K": 1.54, "500 K": 1.66, "600 K": 1.73}, "notes_on_the_results": {"cautions": ["In this cell, halving or doubling the Gaussian changes the value at 100 K by 13%."]}}, "dielectric_response": {"method": "Perturbation theory in r²SCAN+rVV10 by our DFT code, on a shifted 2×2×2 mesh, with the ions' part from the harmonic modes at Γ. One soft mode can dominate that part in a cell.", "known_error": "These weren't themselves checked against measurements. In 356 oxide cells both constants were a median 2% above those of a method in VASP, whose static constant erred by about 25% against measured oxides. That one was 1.6 to 1.8 times too high for five of nine films with much La or Zr, and only 0.4 to 0.6 of the four highest measured constants, those of Nb₂O₅, SrTa₂O₆, LaLuO₃ and a bismuth borate.", "electronic_dielectric_constant": 3.85, "static_dielectric_constant": 9.05, "mean_born_charges_e": {"Mg": 2.14, "N": -2.4, "O": -2.02, "Si": 3.27}}, "run_times": ["r²SCAN+rVV10 relaxation, perturbation theory with a field and Allen–Feldman sums in our DFT code (97 atoms): 325 s on 16 vCPUs (AMD EPYC)."]}